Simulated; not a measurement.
{"material": "amorphous Hf₀.₉Mg₀.₁O₁.₉ on InSb", "family": "amorphous insulators on silicon, germanium and other cubic channels", "design": {"channel": "InSb", "host": "Hf", "guest": "Mg", "share": 0.1, "nitrogen": 0}, "what": "one periodic stack of amorphous Hf₀.₉Mg₀.₁O₁.₉ and InSb(001), with two interfaces", "formula": "Hf55In48Mg6O128Sb40", "method": "A stack is periodic, with two abrupt interfaces on InSb(001), and has no native oxide, interlayer, hydrogen or fixed charge. Both of the channel's faces end in In. The insulator has just enough extra anions to take the electrons of the faces' cut bonds. The insulator was melted and quenched between the faces by the learned potential PET-MAD, with every mass set to 25 u, under restraints that keep the channel whole, its back bonds free of anions, the anions apart and the film unpolarised. Then r²SCAN relaxed it for up to about eight steps at one k-point, with the channel's inner planes held, and lined up the two sides by the potentials at their atoms. The insulator's edges are medians over 6 cells of the glass alone, which PET-MAD quenched and r²SCAN relaxed. They are from PBE0 with 1/ε∞ of exact exchange, in one snapshot of PET-MAD's zero-point and 300 K vibrations. The channel's edges are HSE06's at r²SCAN's lattice, with the valence edge raised as spin–orbit coupling raises r²SCAN's. The code is our DFT code, but for the channel's lattice and spin–orbit shift and the glass's ε∞, which are VASP's.", "check_against_measurements": {"summary": "This method failed its check, against internal photoemission from one group on 12 channels and photoemission from seven groups on silicon. Between channels, a change in the insulator's conduction edge over the channel's valence edge was 0.68 eV off (root mean square), where 0.5 was allowed and predicting no change gives 0.70. A change of insulator was 0.69 eV off for electrons, against 0.64, and 0.87 for holes, against 0.92. Without silica, both were about twice as far off as predicting no change. Against internal photoemission, the conduction edges of insulators other than silica lay 0.5 eV too low on silicon, on average, and 0.5 eV too high on germanium. Barriers for holes were 0.7 eV too high on average, and Al₂O₃'s and HfO₂'s on silicon 0.9 to 2.3 eV too high. Nine of the alloy channels weren't compared, SiGe among them. The channel's gap, which the barrier for electrons subtracts, is unchecked, as are the density, the permittivity and the bonds.", "properties": {}}, "caveats": ["The potential feels no long-range field, and it sets where the ions near the interface end up, and so the interface's dipole. Melting eight pairs again in r²SCAN moved their mean barriers by up to 0.7 eV, and the standard errors leave that out.", "A stack has a gap if r²SCAN gives it over 0.3 eV at its one k-point. The others are averaged in, and the mean is unsound if they are the majority.", "By our own rule, a cell is partly crystallised if its cations' strongest Bragg peak is over half a perfect crystal's. Glassy ones have 0.15 to 0.4 of it, and some lie between.", "The hybrid's gaps of these glasses can miss those of real films by about 2 eV either way. Silica's is 9.9 eV against a measured 8.9 (Afanas'ev and Stesmans, 2000)."], "caution": "Some of these results are doubtful; see the notes after them.", "this_stack": {"electron_barrier_ev": 3.296, "hole_barrier_ev": 2.679, "r2scan_gap_at_one_k_point_ev": 0.941}, "mean_of_all_stacks": {"electron_barrier_ev": 3.04, "hole_barrier_ev": 2.935, "percent_with_a_gap": 100.0}, "partly_crystallised": false, "strongest_bragg_peak_of_the_cations": 0.368, "mean_atom_of_the_channel_faces": {"bonds_to_insulator_anions": 2.25, "bonds_to_insulator_cations": 0.25, "bonds_along_the_face": 0.0, "share_with_under_four_bonds": 0.0}, "largest_force_left_ev_angstrom": 0.073, "quench_ps": 13.8, "structure_from_learned_potential": {"lattice_angstrom": [[13.113, 0.0, 0.0], [0.0, 13.113, 0.0], [0.0, 0.0, 33.0]], "sites_fractional": [["In", 0.9737, 0.979, 0.4925], ["In", 0.2471, 0.231, 0.4959], ["In", 0.0026, 0.4837, 0.5027], ["In", 0.1854, 0.7184, 0.505], ["In", 0.5009, 0.0077, 0.4994], ["In", 0.7332, 0.349, 0.4988], ["In", 0.4767, 0.4976, 0.503], ["In", 0.7739, 0.7856, 0.4834], ["Sb", 0.126, 0.3681, 0.4468], ["Sb", 0.3775, 0.1197, 0.4459], ["Sb", 0.1184, 0.868, 0.4484], ["Sb", 0.353, 0.6297, 0.4559], ["Sb", 0.597, 0.3983, 0.4413], ["Sb", 0.857, 0.1363, 0.4519], ["Sb", 0.6182, 0.8856, 0.4437], ["Sb", 0.8817, 0.6183, 0.4495], ["In", 0.9937, 0.244, 0.3992], ["In", 0.2477, 0.9954, 0.398], ["In", 0.9967, 0.7451, 0.3971], ["In", 0.248, 0.5001, 0.3993], ["In", 0.496, 0.2434, 0.3958], ["In", 0.753, 0.004, 0.3971], ["In", 0.493, 0.745, 0.4003], ["In", 0.7536, 0.507, 0.3967], ["Sb", 0.125, 0.125, 0.3477], ["Sb", 0.375, 0.375, 0.3477], ["Sb", 0.125, 0.625, 0.3477], ["Sb", 0.375, 0.875, 0.3477], ["Sb", 0.625, 0.125, 0.3477], ["Sb", 0.875, 0.375, 0.3477], ["Sb", 0.625, 0.625, 0.3477], ["Sb", 0.875, 0.875, 0.3477], ["In", 0.0, 0.0, 0.298], ["In", 0.25, 0.25, 0.298], ["In", 0.0, 0.5, 0.298], ["In", 0.25, 0.75, 0.298], ["In", 0.5, 0.0, 0.298], ["In", 0.75, 0.25, 0.298], ["In", 0.5, 0.5, 0.298], ["In", 0.75, 0.75, 0.298], ["Sb", 0.125, 0.375, 0.2483], ["Sb", 0.375, 0.125, 0.2483], ["Sb", 0.125, 0.875, 0.2483], ["Sb", 0.375, 0.625, 0.2483], ["Sb", 0.625, 0.375, 0.2483], ["Sb", 0.875, 0.125, 0.2483], ["Sb", 0.625, 0.875, 0.2483], ["Sb", 0.875, 0.625, 0.2483], ["In", 0.0, 0.25, 0.1987], ["In", 0.25, 0.0, 0.1987], ["In", 0.0, 0.75, 0.1987], ["In", 0.25, 0.5, 0.1987], ["In", 0.5, 0.25, 0.1987], ["In", 0.75, 0.0, 0.1987], ["In", 0.5, 0.75, 0.1987], ["In", 0.75, 0.5, 0.1987], ["Sb", 0.125, 0.125, 0.149], ["Sb", 0.375, 0.375, 0.149], ["Sb", 0.125, 0.625, 0.149], ["Sb", 0.375, 0.875, 0.149], ["Sb", 0.625, 0.125, 0.149], ["Sb", 0.875, 0.375, 0.149], ["Sb", 0.625, 0.625, 0.149], ["Sb", 0.875, 0.875, 0.149], ["In", 0.9997, 0.0005, 0.101], ["In", 0.2518, 0.2502, 0.1003], ["In", 0.0043, 0.4957, 0.1012], ["In", 0.2534, 0.7439, 0.0985], ["In", 0.5018, 0.9996, 0.1012], ["In", 0.7545, 0.2436, 0.0978], ["In", 0.4934, 0.5054, 0.0984], ["In", 0.7517, 0.749, 0.1], ["Sb", 0.1286, 0.3745, 0.0502], ["Sb", 0.396, 0.1421, 0.0539], ["Sb", 0.15, 0.8993, 0.0562], ["Sb", 0.3557, 0.6061, 0.0432], ["Sb", 0.6372, 0.3883, 0.052], ["Sb", 0.88, 0.1156, 0.0461], ["Sb", 0.6274, 0.8787, 0.0519], ["Sb", 0.8951, 0.6333, 0.0547], ["In", 0.0257, 0.2328, 0.0029], ["In", 0.2574, 0.0486, 0.0035], ["In", 0.0207, 0.7757, 0.0133], ["In", 0.2543, 0.4477, 0.9864], ["In", 0.4982, 0.2907, 0.003], ["In", 0.7886, 0.9528, 0.0024], ["In", 0.5048, 0.7356, 0.0128], ["In", 0.7455, 0.5399, 0.0095], ["O", 0.1832, 0.4484, 0.7494], ["Hf", 0.1594, 0.8552, 0.9184], ["Hf", 0.7585, 0.6074, 0.7493], ["O", 0.0125, 0.0696, 0.5433], ["O", 0.5945, 0.6222, 0.7464], ["O", 0.4947, 0.7424, 0.9488], ["O", 0.7156, 0.2919, 0.5582], ["Hf", 0.8527, 0.8251, 0.5783], ["O", 0.1499, 0.7143, 0.8859], ["Hf", 0.7091, 0.6115, 0.5651], ["Mg", 0.5742, 0.9459, 0.5862], ["O", 0.7662, 0.9416, 0.9418], ["O", 0.898, 0.5096, 0.7702], ["O", 0.1539, 0.1758, 0.8163], ["O", 0.2133, 0.2658, 0.9125], ["Hf", 0.0705, 0.6097, 0.9268], ["Mg", 0.1776, 0.6072, 0.7425], ["Hf", 0.433, 0.445, 0.6774], ["O", 0.7569, 0.3115, 0.7096], ["O", 0.8366, 0.8847, 0.8731], ["O", 0.6688, 0.8538, 0.835], ["O", 0.8973, 0.9475, 0.6137], ["O", 0.4479, 0.611, 0.6571], ["O", 0.7112, 0.4806, 0.7829], ["O", 0.9988, 0.8757, 0.9184], ["O", 0.3297, 0.8775, 0.9157], ["O", 0.2576, 0.1997, 0.6059], ["O", 0.1354, 0.9726, 0.8802], ["Hf", 0.3069, 0.4392, 0.7891], ["O", 0.0709, 0.7226, 0.7339], ["O", 0.8915, 0.3429, 0.5124], ["O", 0.5159, 0.5203, 0.9363], ["Hf", 0.109, 0.3354, 0.7252], ["Mg", 0.1396, 0.0795, 0.7486], ["O", 0.8671, 0.6694, 0.7123], ["Hf", 0.0138, 0.6184, 0.5876], ["O", 0.0613, 0.853, 0.6604], ["Hf", 0.4949, 0.5556, 0.5971], ["Hf", 0.4673, 0.1634, 0.6545], ["O", 0.8744, 0.8773, 0.5205], ["O", 0.9257, 0.8496, 0.7581], ["O", 0.822, 0.2885, 0.8032], ["O", 0.3704, 0.2655, 0.8069], ["O", 0.4049, 0.9996, 0.8323], ["Hf", 0.4679, 0.5115, 0.8807], ["O", 0.2606, 0.0187, 0.778], ["O", 0.922, 0.6648, 0.9096], ["Hf", 0.5534, 0.4668, 0.7641], ["O", 0.6316, 0.6465, 0.9971], ["Mg", 0.3873, 0.9065, 0.6639], ["O", 0.7311, 0.7504, 0.7702], ["O", 0.8934, 0.1256, 0.849], ["Hf", 0.6245, 0.1754, 0.5836], ["O", 0.1971, 0.2119, 0.7275], ["O", 0.821, 0.524, 0.8523], ["Hf", 0.8329, 0.6159, 0.6531], ["O", 0.4786, 0.8564, 0.6194], ["O", 0.1076, 0.7321, 0.9621], ["Hf", 0.6168, 0.6362, 0.9355], ["Hf", 0.8129, 0.8406, 0.8095], ["Hf", 0.6317, 0.0754, 0.7361], ["O", 0.9741, 0.5188, 0.9562], ["O", 0.9183, 0.1472, 0.6707], ["O", 0.1783, 0.9708, 0.957], ["O", 0.0059, 0.3183, 0.7727], ["O", 0.5695, 0.5883, 0.5413], ["O", 0.3855, 0.3024, 0.6624], ["O", 0.4105, 0.363, 0.8848], ["Hf", 0.3783, 0.8101, 0.5763], ["O", 0.8536, 0.7757, 0.6506], ["O", 0.944, 0.2718, 0.5852], ["Mg", 0.8884, 0.0149, 0.7487], ["O", 0.1267, 0.0468, 0.6904], ["O", 0.5438, 0.6542, 0.8784], ["O", 0.7463, 0.5418, 0.9443], ["O", 0.4576, 0.436, 0.5601], ["O", 0.8045, 0.9881, 0.7989], ["O", 0.901, 0.9463, 0.6934], ["O", 0.6731, 0.0411, 0.8629], ["Hf", 0.8986, 0.2282, 0.9065], ["O", 0.1356, 0.9752, 0.6038], ["O", 0.4658, 0.8952, 0.541], ["Hf", 0.9687, 0.2144, 0.5316], ["O", 0.3487, 0.0959, 0.9469], ["O", 0.1104, 0.2409, 0.5359], ["O", 0.7132, 0.0389, 0.6847], ["O", 0.5501, 0.4429, 0.6344], ["O", 0.4636, 0.8126, 0.701], ["O", 0.4029, 0.4496, 0.7388], ["O", 0.0196, 0.2922, 0.8663], ["Hf", 0.0104, 0.0073, 0.6493], ["Hf", 0.0436, 0.777, 0.7904], ["O", 0.0089, 0.7772, 0.5801], ["Hf", 0.1354, 0.3827, 0.8852], ["O", 0.2171, 0.4215, 0.8395], ["O", 0.0925, 0.6309, 0.8099], ["O", 0.9095, 0.7079, 0.8159], ["O", 0.0738, 0.1472, 0.6267], ["O", 0.4672, 0.8435, 0.7845], ["Hf", 0.1604, 0.1077, 0.5703], ["Hf", 0.5611, 0.95, 0.8149], ["O", 0.5985, 0.0679, 0.5425], ["O", 0.1524, 0.6572, 0.6121], ["O", 0.7591, 0.4975, 0.6158], ["O", 0.2888, 0.1078, 0.8781], ["O", 0.5519, 0.0659, 0.6228], ["Hf", 0.1638, 0.1034, 0.9203], ["O", 0.8246, 0.3246, 0.6374], ["O", 0.711, 0.8833, 0.6026], ["O", 0.3616, 0.3347, 0.9725], ["Mg", 0.5441, 0.7438, 0.6515], ["O", 0.0027, 0.8966, 0.8255], ["O", 0.7342, 0.7479, 0.5416], ["O", 0.3466, 0.6167, 0.8791], ["Hf", 0.7642, 0.1778, 0.6622], ["O", 0.963, 0.3538, 0.7009], ["O", 0.6311, 0.2526, 0.6477], ["Hf", 0.6684, 0.9091, 0.8964], ["O", 0.5724, 0.4183, 0.7075], ["O", 0.3347, 0.7913, 0.8453], ["O", 0.9642, 0.4791, 0.5667], ["O", 0.9699, 0.5734, 0.6446], ["O", 0.2874, 0.59, 0.7896], ["Hf", 0.2383, 0.6711, 0.8369], ["O", 0.5215, 0.1454, 0.7098], ["O", 0.6168, 0.9309, 0.7557], ["Hf", 0.9818, 0.2701, 0.6458], ["Hf", 0.1413, 0.8215, 0.6083], ["Hf", 0.4122, 0.0062, 0.8998], ["O", 0.0123, 0.1073, 0.9107], ["O", 0.128, 0.3065, 0.6647], ["O", 0.1506, 0.1548, 0.98], ["O", 0.8815, 0.8213, 0.9873], ["Hf", 0.7495, 0.1329, 0.8157], ["Hf", 0.2107, 0.1619, 0.6652], ["O", 0.3868, 0.6624, 0.5811], ["O", 0.6632, 0.8065, 0.6864], ["O", 0.5931, 0.3333, 0.7908], ["Hf", 0.8691, 0.5007, 0.913], ["O", 0.2502, 0.6013, 0.6927], ["Hf", 0.3739, 0.244, 0.921], ["O", 0.2528, 0.0853, 0.5267], ["O", 0.1778, 0.4897, 0.9319], ["O", 0.3446, 0.0691, 0.665], ["Hf", 0.7634, 0.9057, 0.6577], ["Hf", 0.6262, 0.1549, 0.908], ["O", 0.6208, 0.6481, 0.6138], ["Hf", 0.8598, 0.3645, 0.7481], ["Hf", 0.5054, 0.3004, 0.8381], ["Hf", 0.6855, 0.4013, 0.6633], ["O", 0.6639, 0.2406, 0.855], ["O", 0.7656, 0.1345, 0.7538], ["O", 0.3079, 0.3271, 0.5363], ["O", 0.8543, 0.6611, 0.5893], ["O", 0.7093, 0.7593, 0.9172], ["O", 0.5589, 0.0184, 0.9254], ["O", 0.7611, 0.4866, 0.5354], ["O", 0.7677, 0.1693, 0.9272], ["O", 0.53, 0.2348, 0.9462], ["O", 0.5983, 0.428, 0.8643], ["Hf", 0.8614, 0.7996, 0.9265], ["O", 0.1997, 0.7971, 0.795], ["O", 0.7553, 0.1251, 0.6082], ["Hf", 0.952, 0.5652, 0.823], ["O", 0.7535, 0.5231, 0.6958], ["O", 0.9604, 0.2926, 0.9528], ["O", 0.0848, 0.6121, 0.5292], ["O", 0.0229, 0.5069, 0.8763], ["Hf", 0.958, 0.7933, 0.7013], ["O", 0.232, 0.8122, 0.5544], ["O", 0.4752, 0.1706, 0.8765], ["Hf", 0.9733, 0.9784, 0.873], ["Hf", 0.3262, 0.8867, 0.798], ["Hf", 0.2971, 0.1345, 0.8184], ["Hf", 0.7295, 0.3915, 0.8376], ["Hf", 0.2918, 0.6289, 0.64], ["Hf", 0.3613, 0.3309, 0.5899], ["Hf", 0.8342, 0.3918, 0.578], ["O", 0.8216, 0.361, 0.8909], ["Hf", 0.5765, 0.7853, 0.7379], ["O", 0.2893, 0.8031, 0.6333], ["O", 0.0013, 0.0952, 0.7706], ["O", 0.5954, 0.0959, 0.7965], ["O", 0.4499, 0.4631, 0.8157], ["O", 0.5127, 0.882, 0.8765], ["O", 0.3399, 0.4768, 0.6234], ["Hf", 0.4301, 0.7548, 0.8932], ["O", 0.4787, 0.2356, 0.5936], ["Hf", 0.0047, 0.205, 0.8126]]}, "structure_after_r2scan": {"lattice_angstrom": [[13.113, 0.0, 0.0], [0.0, 13.113, 0.0], [0.0, 0.0, 33.0]], "sites_fractional": [["In", 0.9698, 0.9847, 0.4913], ["In", 0.2428, 0.2344, 0.4945], ["In", 0.0005, 0.4861, 0.5008], ["In", 0.1842, 0.723, 0.504], ["In", 0.5066, 0.0067, 0.4975], ["In", 0.7325, 0.3535, 0.4973], ["In", 0.4749, 0.4996, 0.5011], ["In", 0.775, 0.7858, 0.482], ["Sb", 0.1234, 0.3703, 0.4458], ["Sb", 0.379, 0.1218, 0.4467], ["Sb", 0.117, 0.8738, 0.4481], ["Sb", 0.3501, 0.6306, 0.4547], ["Sb", 0.5958, 0.4001, 0.4395], ["Sb", 0.8519, 0.1374, 0.4499], ["Sb", 0.6186, 0.8831, 0.4421], ["Sb", 0.8815, 0.62, 0.4482], ["In", 0.9928, 0.2437, 0.3992], ["In", 0.2502, 0.9979, 0.3986], ["In", 0.9988, 0.7475, 0.3969], ["In", 0.2475, 0.4994, 0.3986], ["In", 0.4958, 0.2426, 0.3957], ["In", 0.752, 0.003, 0.3961], ["In", 0.4906, 0.7428, 0.4], ["In", 0.7537, 0.507, 0.3963], ["Sb", 0.125, 0.125, 0.3477], ["Sb", 0.375, 0.375, 0.3477], ["Sb", 0.125, 0.625, 0.3477], ["Sb", 0.375, 0.875, 0.3477], ["Sb", 0.625, 0.125, 0.3477], ["Sb", 0.875, 0.375, 0.3477], ["Sb", 0.625, 0.625, 0.3477], ["Sb", 0.875, 0.875, 0.3477], ["In", 0.0, 0.0, 0.298], ["In", 0.25, 0.25, 0.298], ["In", 0.0, 0.5, 0.298], ["In", 0.25, 0.75, 0.298], ["In", 0.5, 0.0, 0.298], ["In", 0.75, 0.25, 0.298], ["In", 0.5, 0.5, 0.298], ["In", 0.75, 0.75, 0.298], ["Sb", 0.125, 0.375, 0.2483], ["Sb", 0.375, 0.125, 0.2483], ["Sb", 0.125, 0.875, 0.2483], ["Sb", 0.375, 0.625, 0.2483], ["Sb", 0.625, 0.375, 0.2483], ["Sb", 0.875, 0.125, 0.2483], ["Sb", 0.625, 0.875, 0.2483], ["Sb", 0.875, 0.625, 0.2483], ["In", 0.0, 0.25, 0.1987], ["In", 0.25, 0.0, 0.1987], ["In", 0.0, 0.75, 0.1987], ["In", 0.25, 0.5, 0.1987], ["In", 0.5, 0.25, 0.1987], ["In", 0.75, 0.0, 0.1987], ["In", 0.5, 0.75, 0.1987], ["In", 0.75, 0.5, 0.1987], ["Sb", 0.125, 0.125, 0.149], ["Sb", 0.375, 0.375, 0.149], ["Sb", 0.125, 0.625, 0.149], ["Sb", 0.375, 0.875, 0.149], ["Sb", 0.625, 0.125, 0.149], ["Sb", 0.875, 0.375, 0.149], ["Sb", 0.625, 0.625, 0.149], ["Sb", 0.875, 0.875, 0.149], ["In", 0.0014, 0.9992, 0.1005], ["In", 0.2524, 0.2495, 0.0998], ["In", 0.0051, 0.495, 0.1005], ["In", 0.2512, 0.7458, 0.0984], ["In", 0.5026, 0.9995, 0.1007], ["In", 0.7553, 0.2427, 0.0976], ["In", 0.495, 0.5036, 0.0981], ["In", 0.7515, 0.7488, 0.0997], ["Sb", 0.1286, 0.3728, 0.0488], ["Sb", 0.3951, 0.1404, 0.0522], ["Sb", 0.1498, 0.8985, 0.0535], ["Sb", 0.354, 0.6051, 0.0432], ["Sb", 0.6377, 0.3867, 0.0504], ["Sb", 0.879, 0.1129, 0.0452], ["Sb", 0.6254, 0.8765, 0.0504], ["Sb", 0.8937, 0.6315, 0.0532], ["In", 0.0239, 0.2313, 0.0015], ["In", 0.256, 0.0501, 0.0006], ["In", 0.0173, 0.7741, 0.0116], ["In", 0.2541, 0.4501, 0.9852], ["In", 0.4967, 0.289, 0.002], ["In", 0.7854, 0.9516, 0.0006], ["In", 0.5022, 0.7334, 0.0109], ["In", 0.743, 0.5398, 0.0073], ["O", 0.1806, 0.4492, 0.7474], ["Hf", 0.1557, 0.8538, 0.917], ["Hf", 0.7598, 0.6074, 0.7479], ["O", 0.0056, 0.0739, 0.5418], ["O", 0.5954, 0.6203, 0.7457], ["O", 0.4922, 0.7413, 0.9471], ["O", 0.7166, 0.2944, 0.5561], ["Hf", 0.8507, 0.8291, 0.5768], ["O", 0.1479, 0.7135, 0.884], ["Hf", 0.7062, 0.6152, 0.5633], ["Mg", 0.5728, 0.9486, 0.5851], ["O", 0.7652, 0.9413, 0.9398], ["O", 0.8984, 0.5134, 0.7681], ["O", 0.1507, 0.1769, 0.8141], ["O", 0.2139, 0.2641, 0.9094], ["Hf", 0.0695, 0.6088, 0.925], ["Mg", 0.1754, 0.6077, 0.7409], ["Hf", 0.43, 0.4491, 0.6755], ["O", 0.7519, 0.3122, 0.7077], ["O", 0.8336, 0.8833, 0.8718], ["O", 0.6674, 0.8532, 0.8334], ["O", 0.8949, 0.951, 0.6116], ["O", 0.4443, 0.6142, 0.6547], ["O", 0.7149, 0.4717, 0.7785], ["O", 0.9956, 0.8741, 0.917], ["O", 0.327, 0.8772, 0.9132], ["O", 0.2536, 0.2024, 0.6038], ["O", 0.1301, 0.9701, 0.8783], ["Hf", 0.3046, 0.439, 0.7868], ["O", 0.0696, 0.7257, 0.7318], ["O", 0.8912, 0.3452, 0.5084], ["O", 0.5164, 0.5185, 0.9333], ["Hf", 0.1033, 0.3374, 0.7241], ["Mg", 0.1364, 0.0817, 0.747], ["O", 0.865, 0.672, 0.7102], ["Hf", 0.0116, 0.623, 0.5853], ["O", 0.0585, 0.8561, 0.6583], ["Hf", 0.4918, 0.5591, 0.5947], ["Hf", 0.4644, 0.1669, 0.6525], ["O", 0.8732, 0.8796, 0.5183], ["O", 0.9241, 0.8514, 0.7562], ["O", 0.8186, 0.287, 0.8017], ["O", 0.3673, 0.2656, 0.805], ["O", 0.4042, 0.9993, 0.8297], ["Hf", 0.4668, 0.5123, 0.8776], ["O", 0.2583, 0.0193, 0.7756], ["O", 0.9207, 0.6637, 0.9073], ["Hf", 0.5516, 0.4656, 0.762], ["O", 0.6297, 0.6461, 0.995], ["Mg", 0.386, 0.9075, 0.6627], ["O", 0.7302, 0.7511, 0.7683], ["O", 0.8902, 0.1259, 0.8474], ["Hf", 0.6231, 0.1787, 0.5822], ["O", 0.1926, 0.2148, 0.726], ["O", 0.8202, 0.5234, 0.85], ["Hf", 0.8313, 0.6189, 0.6514], ["O", 0.4766, 0.8593, 0.6179], ["O", 0.1052, 0.7312, 0.9606], ["Hf", 0.6147, 0.6358, 0.9331], ["Hf", 0.8115, 0.8409, 0.808], ["Hf", 0.6276, 0.0753, 0.7349], ["O", 0.972, 0.519, 0.9546], ["O", 0.9123, 0.1497, 0.6689], ["O", 0.1764, 0.9709, 0.9547], ["O", 0.001, 0.3207, 0.7717], ["O", 0.5678, 0.5901, 0.5387], ["O", 0.3831, 0.3065, 0.6594], ["O", 0.4103, 0.3639, 0.8829], ["Hf", 0.3764, 0.814, 0.5748], ["O", 0.8527, 0.7785, 0.6486], ["O", 0.9412, 0.28, 0.5843], ["Mg", 0.885, 0.0165, 0.7471], ["O", 0.1227, 0.0503, 0.6885], ["O", 0.5424, 0.6551, 0.8763], ["O", 0.745, 0.5418, 0.9421], ["O", 0.4554, 0.4385, 0.5578], ["O", 0.8018, 0.9883, 0.7973], ["O", 0.8981, 0.9487, 0.6916], ["O", 0.6708, 0.0412, 0.8613], ["Hf", 0.8969, 0.2272, 0.905], ["O", 0.1316, 0.9791, 0.6014], ["O", 0.4651, 0.8971, 0.5392], ["Hf", 0.9636, 0.2192, 0.5317], ["O", 0.3451, 0.0976, 0.9439], ["O", 0.1047, 0.2455, 0.5345], ["O", 0.7086, 0.0396, 0.6832], ["O", 0.5468, 0.4469, 0.6321], ["O", 0.4625, 0.8122, 0.6994], ["O", 0.4007, 0.4501, 0.7369], ["O", 0.0181, 0.2916, 0.865], ["Hf", 0.006, 0.0116, 0.6475], ["Hf", 0.0415, 0.7781, 0.7885], ["O", 0.0072, 0.7812, 0.5777], ["Hf", 0.1341, 0.3821, 0.8834], ["O", 0.2138, 0.4207, 0.8374], ["O", 0.0911, 0.6319, 0.8076], ["O", 0.9073, 0.7074, 0.8134], ["O", 0.0685, 0.1512, 0.6247], ["O", 0.4655, 0.8429, 0.7823], ["Hf", 0.1561, 0.1119, 0.5687], ["Hf", 0.5598, 0.9492, 0.8133], ["O", 0.6004, 0.0702, 0.5408], ["O", 0.1501, 0.6606, 0.6096], ["O", 0.7553, 0.5025, 0.6138], ["O", 0.2827, 0.0987, 0.8745], ["O", 0.5489, 0.0696, 0.6207], ["Hf", 0.1617, 0.1023, 0.9177], ["O", 0.8203, 0.3299, 0.6362], ["O", 0.7091, 0.8862, 0.6013], ["O", 0.3609, 0.3369, 0.9712], ["Mg", 0.5414, 0.7458, 0.65], ["O", 0.9972, 0.8966, 0.8239], ["O", 0.7306, 0.7517, 0.5397], ["O", 0.3452, 0.6174, 0.8767], ["Hf", 0.7584, 0.1799, 0.6619], ["O", 0.9569, 0.3556, 0.6999], ["O", 0.6273, 0.2564, 0.6452], ["Hf", 0.6657, 0.9085, 0.8948], ["O", 0.5687, 0.4206, 0.7052], ["O", 0.3345, 0.7917, 0.8429], ["O", 0.9606, 0.4841, 0.5638], ["O", 0.968, 0.5764, 0.6421], ["O", 0.2854, 0.5901, 0.7879], ["Hf", 0.2369, 0.6727, 0.8347], ["O", 0.5191, 0.1457, 0.7076], ["O", 0.6145, 0.9308, 0.7539], ["Hf", 0.9761, 0.2735, 0.645], ["Hf", 0.1387, 0.826, 0.6067], ["Hf", 0.4091, 0.0065, 0.8974], ["O", 0.0096, 0.1065, 0.909], ["O", 0.1229, 0.3093, 0.6636], ["O", 0.1489, 0.1556, 0.9774], ["O", 0.8783, 0.8202, 0.9856], ["Hf", 0.7468, 0.1327, 0.8141], ["Hf", 0.2062, 0.1654, 0.6637], ["O", 0.3841, 0.6662, 0.5782], ["O", 0.6618, 0.807, 0.6849], ["O", 0.5866, 0.3306, 0.7876], ["Hf", 0.8687, 0.5005, 0.911], ["O", 0.247, 0.602, 0.6906], ["Hf", 0.3733, 0.2473, 0.92], ["O", 0.2414, 0.0868, 0.523], ["O", 0.1767, 0.4886, 0.9304], ["O", 0.3413, 0.0733, 0.6629], ["Hf", 0.7607, 0.9073, 0.6565], ["Hf", 0.6235, 0.1542, 0.9062], ["O", 0.6166, 0.6522, 0.6113], ["Hf", 0.8521, 0.3667, 0.747], ["Hf", 0.5027, 0.2998, 0.8357], ["Hf", 0.6813, 0.4048, 0.6614], ["O", 0.66, 0.2416, 0.8533], ["O", 0.762, 0.1349, 0.752], ["O", 0.3041, 0.3307, 0.5346], ["O", 0.8516, 0.6652, 0.5874], ["O", 0.707, 0.7589, 0.9153], ["O", 0.5565, 0.018, 0.9237], ["O", 0.7592, 0.4902, 0.5331], ["O", 0.7648, 0.1694, 0.9251], ["O", 0.529, 0.2353, 0.9449], ["O", 0.5972, 0.4312, 0.8599], ["Hf", 0.8588, 0.798, 0.9248], ["O", 0.1973, 0.7991, 0.7933], ["O", 0.7529, 0.1292, 0.6074], ["Hf", 0.9516, 0.5659, 0.8209], ["O", 0.7513, 0.5255, 0.6938], ["O", 0.9586, 0.2915, 0.9512], ["O", 0.0827, 0.6161, 0.5266], ["O", 0.0219, 0.5066, 0.8746], ["Hf", 0.9563, 0.7963, 0.6995], ["O", 0.23, 0.8172, 0.5527], ["O", 0.4709, 0.1705, 0.8752], ["Hf", 0.9695, 0.9773, 0.8719], ["Hf", 0.3255, 0.8875, 0.7959], ["Hf", 0.2933, 0.1339, 0.8161], ["Hf", 0.73, 0.3912, 0.8363], ["Hf", 0.2881, 0.6318, 0.6381], ["Hf", 0.3589, 0.334, 0.5882], ["Hf", 0.8309, 0.3976, 0.5771], ["O", 0.8212, 0.3605, 0.8889], ["Hf", 0.5752, 0.784, 0.7367], ["O", 0.2867, 0.8063, 0.6315], ["O", 0.9972, 0.0982, 0.7683], ["O", 0.5925, 0.0955, 0.795], ["O", 0.447, 0.4638, 0.8135], ["O", 0.5106, 0.8816, 0.8745], ["O", 0.3371, 0.4807, 0.6207], ["Hf", 0.4276, 0.7551, 0.8912], ["O", 0.4759, 0.2381, 0.5908], ["Hf", 0.0012, 0.2062, 0.8108]]}, "definitions": "The barrier for holes is the channel's valence edge less the insulator's, and that for electrons is the insulator's conduction edge less the channel's. By our own rule, the glass's valence edge passes over one filled level for every 20 anions, which in oxides usually puts it 0.2 to 0.7 eV under the highest, and with nitrogen can put it further. Its conduction edge passes over up to as many empty levels that are spread over fewer than ten atoms.", "notes_on_the_results": {"caveats": ["The channel has next to no gap in this calculation, and any that the real one has would lower the barrier for electrons."]}, "run_times": ["r²SCAN and HSE06 on the channel's crystal in our DFT code (8 atoms): 59 s on 16 vCPUs (AMD EPYC).", "melt, quench and vibrations of the glass with PET-MAD, 6 runs (104 atoms): 1,799 to 2,653 s each on 4 vCPUs (AMD EPYC).", "r²SCAN relaxation of the glass in our DFT code, 6 runs (104 atoms): 200 to 712 s each on 16 vCPUs (AMD EPYC).", "levels of the glass in our DFT code, once with HSE06 and twice with dielectric-dependent PBE0, 6 runs (104 atoms): 451 to 629 s each on 16 vCPUs (AMD EPYC).", "melt and quench of the insulator on the channel with PET-MAD, 10 runs (277 atoms): 995 to 1,517 s each on 16 vCPUs (AMD EPYC).", "r²SCAN relaxation of the stack in our DFT code, 10 runs (277 atoms): 444 to 1,409 s each on 16 vCPUs (AMD EPYC, Intel Xeon)."]}